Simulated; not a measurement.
{"material": "HfSn on AlN(0001)", "family": "contacts to nitride semiconductors", "design": {"semiconductor": "AlN", "face": "(0001)", "contact": "HfSn"}, "name": "HfSn on AlN(0001)", "semiconductor": "AlN", "semiconductor_face": "(0001)", "contact": "HfSn", "contact_structure": "relaxed from COD 2310242", "contact_space_group": "P2_13", "spin": "none, so any magnetic order is left out", "terminating_element": null, "segregated_element": null, "method": "Periodic cells of alternating semiconductor and contact, each with two interfaces and its own orientation of the contact, which takes the strain. The learned potential PET-MAD chose each cell's endings and arrangement. Our DFT code then relaxed all but the semiconductor's middle in r²SCAN (PAW, 480 eV). A barrier joins r²SCAN's Fermi level to the bulk's HSE06 band edges through the electrostatic potential in that middle, with spin–orbit coupling in the valence edge. It is the named face's, and the interface energy is the mean of that face's and the opposite one's. The interface energy is against the bulk semiconductor and the strained contact, whose strain energy is the learned potential's, at the chemical potentials given, which are in the middle of any range that is left free, and against the pure element for any added atoms. That with no reservoir has each cell at the potentials that favour it least, of those that the two crystals allow. A relaxation has settled once its forces are under 0.12 eV/Å and the next step promises under 0.03 eV, or once they are under 0.35 eV/Å and two steps have gained under 0.03 eV.", "check_against_measurements": {"summary": "This method failed its comparison with measurements on such contacts. Against published electron barriers of 13 contacts on GaN and AlN, it was 1.16 eV off (root mean square), though studies of n-type and p-type layers differ by more than that among themselves. Within one study, the difference between two contacts was 1.00 eV off, which is worse than the 0.42 eV of predicting none. AlGaN₂, BN, most compounds and interface energies are unchecked. That comparison came before the search was made to favour stoichiometric faces, and a rerun of most of its cases was still worse than predicting none. The calculated gaps of GaN and AlN are 3.15 and 5.61 eV, against a measured 3.43 (Liu et al., MRS Proceedings) and 6.02 (Physical Review B 82, 075208, 2010). So these values are this method's, and aren't known to be a real contact's.", "properties": {}}, "notes": ["on this polar face the barrier is rough, as the potential's slope in the semiconductor's middle is followed in a straight line to the face", "every interface is clean and at 0 K; the search lets the outer 3 to 4 Å of each crystal mix, which for a reactive metal can take up most or all of the contact, as that may be only 11 Å thick", "the search is short and can miss the lowest arrangement, and the barriers have no image lowering or band bending", "the k-mesh is shifted to leave out the zone's centre, so states at a band's very edge aren't sampled; a negative barrier means that the Fermi level lies in the band, and its size is rough", "VASP supplied the band edges' small steps from the k-mesh to the true extrema, and the spin–orbit shift", "in choosing the cells, any more or less N than a stoichiometric face has was priced at whichever end of the semiconductor's range of chemical potentials favours it least", "the search could add or remove outer atoms, so the element that meets the contact needn't be the one that usually ends this face"], "electron_barrier_eV": 2.07, "hole_barrier_eV": 3.54, "hse06_band_gap_eV": 5.61, "interface_energy_J_per_m2": 1.74, "interface_energy_with_no_reservoir_J_per_m2": 1.77, "values_are": "means over the cells", "cells_without_a_result": 0, "barrier_standard_error_eV": 0.16, "barrier_standard_error_is": "from the 0.27 eV by which such a contact's cells usually scatter", "chemical_potentials_against_the_elements_eV": {"Al": -1.63, "N": -1.63, "Hf": -0.36, "Sn": -0.36}, "cells": [{"contact_face": "(111)", "contact_strains_percent": [3.0, 3.0], "area_angstrom2": 58.5, "formula": "Al63Hf16N63Sn17", "electron_barrier_eV": 2.15, "hole_barrier_eV": 3.45, "interface_energy_J_per_m2": 1.56, "rough_electron_barrier_at_the_opposite_face_eV": 2.63, "k_mesh": [4, 4, 1], "largest_force_eV_per_angstrom": 0.071, "relaxation_settled": true, "thickest_mixed_layer_angstrom": 0.5, "contact_atoms": 33, "contact_atoms_over_3.6_angstrom_from_the_semiconductors": 20, "structure_from_the_learned_potential": {"lattice_angstrom": [[-1.553, 8.069, 0.0], [-6.212, -5.38, 0.0], [0.002, 3.601, 35.833]], "species": ["Sn", "Hf", "Sn", "Sn", "Sn", "Hf", "Hf", "Hf", "Al", "N", "N", "N", "N", "N", "N", "N", "Hf", "Al", "Al", "Al", "Al", "Al", "Al", "N", "N", "N", "N", "N", "N", "N", "Al", "Al", "Al", "Al", "Al", "Al", "Al", "N", "N", "N", "N", "N", "N", "N", "Al", "Al", "Al", "Al", "Al", "Al", "Al", "N", "N", "N", "N", "N", "N", "N", "Al", "Al", "Al", "Al", "Al", "Al", "Al", "N", "N", "N", "N", "N", "N", "N", "Al", "Al", "Al", "Al", "Al", "Al", "Al", "N", "N", "N", "N", "N", "N", "N", "Al", "Al", "Al", "Al", "Al", "Al", "Al", "N", "N", "N", "N", "N", "N", "N", "Al", "Al", "Al", "Al", "Al", "Al", "Al", "N", "N", "N", "N", "N", "N", "N", "Al", "Al", "Al", "Al", "Al", "Al", "Al", "N", "N", "N", "N", "N", "N", "N", "Al", "Al", "Al", "Al", "Al", "Al", "Al", "Sn", "Sn", "Sn", "Sn", "Sn", "Hf", "Hf", "Hf", "Hf", "Sn", "Sn", "Sn", "Sn", "Hf", "Hf", "Hf", "Sn", "Hf", "Sn", "Sn", "Sn", "Hf", "Hf", "Hf"], "cartesian_positions_angstrom": [[-7.756, 2.683, -14.358], [-3.095, 3.576, -14.297], [-4.802, 1.332, -13.231], [-2.642, -1.893, -13.233], [-6.504, -2.145, -13.224], [-1.782, 0.809, -12.153], [-1.353, 6.101, -12.156], [-6.16, 3.826, -12.149], [-3.103, 3.585, -11.554], [-6.212, -5.38, -10.542], [-2.902, 0.104, -10.346], [-6.407, 0.123, -10.34], [-4.668, -2.924, -10.341], [-4.595, 2.789, -10.271], [-1.674, 2.694, -10.271], [-3.05, 5.269, -10.268], [-4.66, -0.899, -10.074], [-6.304, -3.605, -9.714], [-6.183, 1.88, -9.713], [-1.491, -0.97, -9.716], [-3.135, 1.787, -9.554], [-4.647, 4.508, -9.552], [-1.534, 4.458, -9.551], [-4.659, -0.898, -7.913], [-6.238, -3.599, -7.831], [-1.53, -0.914, -7.833], [-6.209, 1.821, -7.831], [-3.129, 1.785, -7.72], [-4.653, 4.505, -7.718], [-1.536, 4.466, -7.717], [-0.001, -0.001, -7.173], [-4.685, -2.683, -7.188], [-3.1, -0.027, -7.188], [-6.192, 0.017, -7.187], [-1.556, 2.671, -7.128], [-4.673, 2.7, -7.128], [-3.09, 5.385, -7.128], [-4.673, -2.682, -5.307], [-6.198, 0.007, -5.306], [-3.107, -0.017, -5.307], [-4.667, 2.691, -5.265], [-0.0, -0.001, -5.297], [-1.552, 2.681, -5.265], [-3.1, 5.384, -5.264], [-6.211, -3.589, -4.661], [-1.543, 4.483, -4.667], [-4.659, -0.897, -4.666], [-6.215, 1.793, -4.661], [-1.552, -0.895, -4.661], [-3.11, 1.783, -4.667], [-4.665, 4.491, -4.667], [-6.212, -3.586, -2.781], [-1.553, 4.483, -2.781], [-4.659, -0.897, -2.781], [-6.212, 1.793, -2.781], [-1.553, -0.897, -2.781], [-3.106, 1.793, -2.781], [-4.659, 4.483, -2.781], [-4.659, -2.69, -2.193], [-6.212, 0.0, -2.193], [-3.106, 0.0, -2.193], [-4.659, 2.69, -2.193], [0.0, 0.0, -2.193], [-1.553, 2.69, -2.193], [-3.106, 5.38, -2.193], [-4.659, -2.69, -0.294], [-6.212, 0.0, -0.294], [-3.106, 0.0, -0.294], [-4.659, 2.69, -0.294], [0.0, 0.0, -0.294], [-1.553, 2.69, -0.294], [-3.106, 5.38, -0.294], [-6.212, -3.586, 0.294], [-1.553, 4.483, 0.294], [-4.659, -0.897, 0.294], [-6.212, 1.793, 0.294], [-1.553, -0.897, 0.294], [-3.106, 1.793, 0.294], [-4.659, 4.483, 0.294], [-6.212, -3.586, 2.193], [-1.553, 4.483, 2.193], [-4.659, -0.897, 2.193], [-6.212, 1.793, 2.193], [-1.553, -0.897, 2.193], [-3.106, 1.793, 2.193], [-4.659, 4.483, 2.193], [-4.659, -2.69, 2.781], [-6.212, 0.0, 2.781], [-3.106, 0.0, 2.781], [-4.659, 2.69, 2.781], [0.0, 0.0, 2.781], [-1.553, 2.69, 2.781], [-3.106, 5.38, 2.781], [-4.658, -2.692, 4.692], [-6.21, 0.003, 4.692], [-3.103, -0.003, 4.694], [-4.659, 2.69, 4.687], [-0.005, -0.001, 4.694], [-1.555, 2.69, 4.692], [-3.104, 5.384, 4.695], [-6.213, -3.587, 5.256], [-1.553, 4.484, 5.255], [-4.658, -0.897, 5.256], [-6.212, 1.799, 5.257], [-1.554, -0.896, 5.275], [-3.11, 1.791, 5.257], [-4.655, 4.481, 5.257], [-6.209, -3.584, 7.172], [-1.552, 4.481, 7.171], [-4.661, -0.894, 7.172], [-6.213, 1.808, 7.172], [-3.117, 1.786, 7.172], [-4.646, 4.479, 7.172], [-1.552, -0.896, 7.222], [-1.562, 2.682, 7.715], [-4.646, -2.691, 7.716], [-6.215, 0.013, 7.715], [-4.659, 2.692, 7.751], [-3.099, 5.364, 7.746], [-6.199, -5.364, 7.746], [-3.124, 0.004, 7.745], [-1.575, 2.669, 9.62], [-4.629, -2.696, 9.621], [-6.219, 0.032, 9.619], [-4.66, 2.692, 9.669], [-6.204, -5.34, 9.697], [-3.077, 5.356, 9.698], [-3.144, -0.009, 9.697], [-1.554, -0.894, 10.137], [-1.508, 4.45, 10.224], [-6.205, -3.529, 10.225], [-4.711, -0.917, 10.226], [-4.656, 4.476, 10.277], [-6.207, 1.803, 10.278], [-3.117, 1.797, 10.278], [-6.219, -1.789, 12.467], [-1.55, -0.912, 12.844], [-2.954, 1.836, 13.07], [-4.77, 4.581, 13.077], [-6.238, 1.644, 13.074], [-5.991, -3.897, 14.453], [-1.936, 4.453, 14.46], [-4.493, -0.556, 14.458], [-4.65, 2.688, 15.5], [-1.547, -0.888, 15.599], [-6.328, 0.48, 16.489], [-4.179, -2.824, 16.491], [-1.896, 2.349, 16.5], [-3.528, -0.064, 17.527], [-2.829, 5.047, 17.523], [-6.051, -4.98, 17.528], [-4.651, 2.693, 18.487], [-6.202, -1.79, 18.552], [-1.696, 1.427, 19.58], [-7.228, 0.767, 19.58], [-3.475, -2.184, 19.582], [-6.62, 3.508, 20.53], [-4.372, 0.582, 20.533], [-2.966, 3.988, 20.533]]}, "structure_relaxed_in_r2scan": {"lattice_angstrom": [[-1.553, 8.069, 0.0], [-6.212, -5.38, 0.0], [-0.019, 3.581, 35.961]], "species": ["Sn", "Hf", "Sn", "Sn", "Sn", "Hf", "Hf", "Hf", "Al", "N", "N", "N", "N", "N", "N", "N", "Hf", "Al", "Al", "Al", "Al", "Al", "Al", "N", "N", "N", "N", "N", "N", "N", "Al", "Al", "Al", "Al", "Al", "Al", "Al", "N", "N", "N", "N", "N", "N", "N", "Al", "Al", "Al", "Al", "Al", "Al", "Al", "N", "N", "N", "N", "N", "N", "N", "Al", "Al", "Al", "Al", "Al", "Al", "Al", "N", "N", "N", "N", "N", "N", "N", "Al", "Al", "Al", "Al", "Al", "Al", "Al", "N", "N", "N", "N", "N", "N", "N", "Al", "Al", "Al", "Al", "Al", "Al", "Al", "N", "N", "N", "N", "N", "N", "N", "Al", "Al", "Al", "Al", "Al", "Al", "Al", "N", "N", "N", "N", "N", "N", "N", "Al", "Al", "Al", "Al", "Al", "Al", "Al", "N", "N", "N", "N", "N", "N", "N", "Al", "Al", "Al", "Al", "Al", "Al", "Al", "Sn", "Sn", "Sn", "Sn", "Sn", "Hf", "Hf", "Hf", "Hf", "Sn", "Sn", "Sn", "Sn", "Hf", "Hf", "Hf", "Sn", "Hf", "Sn", "Sn", "Sn", "Hf", "Hf", "Hf"], "cartesian_positions_angstrom": [[-7.742, 2.702, -14.379], [-3.106, 3.582, -14.254], [-4.771, 1.292, -13.278], [-2.643, -1.904, -13.257], [-6.54, -2.121, -13.286], [-1.82, 0.783, -12.176], [-1.32, 6.124, -12.178], [-6.156, 3.856, -12.201], [-3.096, 3.584, -11.478], [-6.22, -5.385, -10.502], [-2.937, 0.088, -10.363], [-6.371, 0.105, -10.375], [-4.669, -2.882, -10.384], [-4.588, 2.805, -10.245], [-1.687, 2.69, -10.244], [-3.039, 5.258, -10.243], [-4.653, -0.894, -10.956], [-6.285, -3.581, -9.733], [-6.167, 1.858, -9.728], [-1.522, -0.97, -9.722], [-3.157, 1.749, -9.543], [-4.675, 4.55, -9.55], [-1.484, 4.462, -9.548], [-4.659, -0.897, -7.721], [-6.228, -3.598, -7.829], [-1.535, -0.908, -7.823], [-6.213, 1.815, -7.827], [-3.126, 1.782, -7.699], [-4.661, 4.507, -7.705], [-1.531, 4.472, -7.703], [-0.0, 0.0, -7.194], [-4.686, -2.644, -7.189], [-3.132, -0.046, -7.188], [-6.158, 0.001, -7.188], [-1.549, 2.67, -7.149], [-4.677, 2.699, -7.148], [-3.09, 5.389, -7.148], [-4.674, -2.701, -5.271], [-6.214, 0.019, -5.271], [-3.089, -0.007, -5.27], [-4.663, 2.687, -5.26], [-0.0, 0.0, -5.291], [-1.548, 2.687, -5.26], [-3.106, 5.384, -5.26], [-6.21, -3.59, -4.675], [-1.544, 4.49, -4.684], [-4.659, -0.896, -4.704], [-6.216, 1.794, -4.675], [-1.55, -0.893, -4.675], [-3.104, 1.782, -4.684], [-4.67, 4.487, -4.684], [-6.212, -3.586, -2.781], [-1.553, 4.483, -2.781], [-4.659, -0.897, -2.781], [-6.212, 1.793, -2.781], [-1.553, -0.897, -2.781], [-3.106, 1.793, -2.781], [-4.659, 4.483, -2.781], [-4.659, -2.69, -2.193], [-6.212, 0.0, -2.193], [-3.106, 0.0, -2.193], [-4.659, 2.69, -2.193], [0.0, 0.0, -2.193], [-1.553, 2.69, -2.193], [-3.106, 5.38, -2.193], [-4.659, -2.69, -0.294], [-6.212, 0.0, -0.294], [-3.106, 0.0, -0.294], [-4.659, 2.69, -0.294], [0.0, 0.0, -0.294], [-1.553, 2.69, -0.294], [-3.106, 5.38, -0.294], [-6.212, -3.586, 0.294], [-1.553, 4.483, 0.294], [-4.659, -0.897, 0.294], [-6.212, 1.793, 0.294], [-1.553, -0.897, 0.294], [-3.106, 1.793, 0.294], [-4.659, 4.483, 0.294], [-6.212, -3.586, 2.193], [-1.553, 4.483, 2.193], [-4.659, -0.897, 2.193], [-6.212, 1.793, 2.193], [-1.553, -0.897, 2.193], [-3.106, 1.793, 2.193], [-4.659, 4.483, 2.193], [-4.659, -2.69, 2.781], [-6.212, 0.0, 2.781], [-3.106, 0.0, 2.781], [-4.659, 2.69, 2.781], [0.0, 0.0, 2.781], [-1.553, 2.69, 2.781], [-3.106, 5.38, 2.781], [-4.657, -2.691, 4.683], [-6.211, 0.002, 4.683], [-3.103, -0.003, 4.684], [-4.659, 2.69, 4.678], [-0.004, -0.001, 4.684], [-1.555, 2.689, 4.683], [-3.105, 5.384, 4.684], [-6.212, -3.587, 5.266], [-1.554, 4.484, 5.265], [-4.658, -0.896, 5.265], [-6.213, 1.799, 5.267], [-1.553, -0.896, 5.283], [-3.11, 1.79, 5.267], [-4.654, 4.481, 5.266], [-6.21, -3.585, 7.166], [-1.554, 4.482, 7.164], [-4.66, -0.895, 7.164], [-6.215, 1.807, 7.167], [-3.116, 1.784, 7.166], [-4.645, 4.479, 7.165], [-1.553, -0.896, 7.205], [-1.562, 2.682, 7.735], [-4.646, -2.693, 7.736], [-6.215, 0.011, 7.734], [-4.658, 2.69, 7.771], [-3.1, 5.367, 7.773], [-6.205, -5.367, 7.773], [-3.121, 0.001, 7.773], [-1.577, 2.669, 9.62], [-4.625, -2.7, 9.622], [-6.22, 0.03, 9.619], [-4.659, 2.69, 9.676], [-6.209, -5.345, 9.698], [-3.08, 5.358, 9.697], [-3.138, -0.012, 9.697], [-1.555, -0.897, 10.205], [-1.511, 4.45, 10.249], [-6.206, -3.529, 10.245], [-4.709, -0.918, 10.248], [-4.655, 4.475, 10.302], [-6.209, 1.798, 10.291], [-3.112, 1.794, 10.301], [-6.205, -1.781, 12.442], [-1.562, -0.938, 12.869], [-2.951, 1.847, 13.067], [-4.774, 4.564, 13.091], [-6.21, 1.634, 13.049], [-6.027, -3.925, 14.411], [-1.912, 4.473, 14.42], [-4.478, -0.561, 14.429], [-4.667, 2.658, 15.545], [-1.591, -0.926, 15.638], [-6.359, 0.38, 16.517], [-4.25, -2.802, 16.534], [-1.841, 2.357, 16.492], [-3.56, -0.022, 17.5], [-2.855, 4.989, 17.524], [-6.024, -5.027, 17.506], [-4.69, 2.675, 18.51], [-6.225, -1.843, 18.706], [-1.722, 1.339, 19.578], [-7.287, 0.76, 19.615], [-3.445, -2.152, 19.607], [-6.654, 3.535, 20.554], [-4.396, 0.562, 20.602], [-2.945, 3.944, 20.572]]}}, {"contact_face": "(111)", "contact_strains_percent": [3.0, 3.0], "area_angstrom2": 58.5, "formula": "Al63Hf16N63Sn17", "electron_barrier_eV": 1.9, "hole_barrier_eV": 3.71, "interface_energy_J_per_m2": 1.81, "rough_electron_barrier_at_the_opposite_face_eV": 2.28, "k_mesh": [4, 4, 1], "largest_force_eV_per_angstrom": 0.093, "relaxation_settled": true, "thickest_mixed_layer_angstrom": 0.0, "contact_atoms": 33, "contact_atoms_over_3.6_angstrom_from_the_semiconductors": 21, "structure_from_the_learned_potential": {"lattice_angstrom": [[-1.553, -8.069, 0.0], [6.212, -5.38, 0.0], [-3.088, 0.005, 35.755]], "species": ["Hf", "Hf", "Hf", "Hf", "Sn", "Sn", "Sn", "Sn", "Hf", "Hf", "Hf", "Hf", "N", "N", "N", "N", "N", "N", "N", "Al", "Al", "Al", "Al", "Al", "Al", "Al", "N", "N", "N", "N", "N", "N", "N", "Al", "Al", "Al", "Al", "Al", "Al", "Al", "N", "N", "N", "N", "N", "N", "N", "Al", "Al", "Al", "Al", "Al", "Al", "Al", "N", "N", "N", "N", "N", "N", "N", "Al", "Al", "Al", "Al", "Al", "Al", "Al", "N", "N", "N", "N", "N", "N", "N", "Al", "Al", "Al", "Al", "Al", "Al", "Al", "N", "N", "N", "N", "N", "N", "N", "Al", "Al", "Al", "Al", "Al", "Al", "Al", "N", "N", "N", "N", "N", "N", "N", "Al", "Al", "Al", "Al", "Al", "Al", "Al", "N", "N", "N", "N", "N", "N", "N", "Al", "Al", "Al", "Al", "Al", "Al", "Al", "N", "N", "N", "N", "N", "N", "N", "Al", "Al", "Al", "Al", "Al", "Al", "Al", "Sn", "Sn", "Sn", "Sn", "Sn", "Hf", "Hf", "Hf", "Hf", "Sn", "Sn", "Sn", "Sn", "Hf", "Hf", "Hf", "Sn", "Hf", "Sn", "Sn", "Sn"], "cartesian_positions_angstrom": [[2.046, -7.868, -15.111], [1.144, -2.379, -15.116], [3.037, -11.292, -15.119], [0.002, -5.386, -14.721], [4.665, -6.278, -14.301], [4.156, -9.416, -13.186], [-0.153, -7.848, -13.185], [2.215, -4.3, -13.187], [4.95, -4.399, -12.03], [2.917, -6.994, -12.021], [1.553, -9.872, -12.092], [-0.058, -2.108, -12.045], [3.03, -10.842, -10.402], [1.523, -2.591, -10.408], [1.658, -8.102, -10.406], [6.13, -5.358, -10.316], [3.135, -5.468, -10.32], [4.713, -8.007, -10.324], [-0.001, -5.38, -10.104], [3.195, -9.018, -9.703], [3.021, -3.648, -9.705], [-0.006, -8.868, -9.708], [0.009, -3.632, -9.629], [4.692, -11.626, -9.627], [1.509, -6.267, -9.636], [4.664, -6.278, -9.559], [3.075, -3.596, -7.828], [0.009, -8.938, -7.83], [3.128, -8.99, -7.828], [4.627, -11.665, -7.764], [0.008, -3.555, -7.766], [1.576, -6.301, -7.77], [4.66, -6.278, -7.718], [0.0, -5.381, -7.198], [1.552, -2.666, -7.173], [1.573, -8.082, -7.175], [3.084, -10.773, -7.172], [-1.547, -8.066, -7.145], [4.66, -8.078, -7.144], [3.098, -5.379, -7.147], [3.096, -10.763, -5.291], [1.559, -8.077, -5.292], [0.0, -5.381, -5.302], [4.653, -8.076, -5.271], [3.104, -5.373, -5.273], [1.555, -2.682, -5.292], [0.008, -0.003, -5.272], [3.101, -3.584, -4.666], [0.005, -8.965, -4.666], [4.66, -11.653, -4.677], [3.104, -8.973, -4.666], [1.549, -6.278, -4.677], [0.002, -3.59, -4.677], [4.658, -6.277, -4.669], [3.106, -3.586, -2.781], [0.0, -8.966, -2.781], [4.659, -11.656, -2.781], [3.106, -8.966, -2.781], [1.553, -6.276, -2.781], [0.0, -3.586, -2.781], [4.659, -6.276, -2.781], [3.106, -10.759, -2.193], [1.553, -8.069, -2.193], [0.0, -5.38, -2.193], [4.659, -8.069, -2.193], [3.106, -5.38, -2.193], [1.553, -2.69, -2.193], [0.0, 0.0, -2.193], [3.106, -10.759, -0.294], [1.553, -8.069, -0.294], [0.0, -5.38, -0.294], [4.659, -8.069, -0.294], [3.106, -5.38, -0.294], [1.553, -2.69, -0.294], [0.0, 0.0, -0.294], [3.106, -3.586, 0.294], [0.0, -8.966, 0.294], [4.659, -11.656, 0.294], [3.106, -8.966, 0.294], [1.553, -6.276, 0.294], [0.0, -3.586, 0.294], [4.659, -6.276, 0.294], [3.106, -3.586, 2.193], [0.0, -8.966, 2.193], [4.659, -11.656, 2.193], [3.106, -8.966, 2.193], [1.553, -6.276, 2.193], [0.0, -3.586, 2.193], [4.659, -6.276, 2.193], [3.106, -10.759, 2.781], [1.553, -8.069, 2.781], [0.0, -5.38, 2.781], [4.659, -8.069, 2.781], [3.106, -5.38, 2.781], [1.553, -2.69, 2.781], [0.0, 0.0, 2.781], [3.106, -10.759, 4.702], [1.551, -8.068, 4.698], [0.002, -5.378, 4.698], [4.661, -8.066, 4.69], [3.106, -5.382, 4.698], [1.55, -2.69, 4.691], [0.002, -0.003, 4.69], [3.098, -3.587, 5.25], [-0.002, -8.97, 5.258], [4.664, -11.662, 5.25], [3.109, -8.957, 5.25], [1.553, -6.276, 5.263], [-0.003, -3.582, 5.259], [4.663, -6.275, 5.259], [3.114, -8.954, 7.173], [3.093, -3.585, 7.174], [4.666, -11.666, 7.173], [-0.001, -8.977, 7.183], [4.672, -6.272, 7.184], [-0.009, -3.577, 7.183], [1.554, -6.274, 7.2], [3.107, -10.758, 7.66], [1.548, -8.082, 7.723], [-0.009, -5.366, 7.724], [3.122, -5.376, 7.723], [1.542, -2.694, 7.746], [4.659, -8.056, 7.749], [-1.541, -8.074, 7.748], [3.106, -10.757, 9.578], [1.554, -8.098, 9.653], [-0.026, -5.363, 9.656], [3.133, -5.362, 9.655], [1.541, -2.715, 9.694], [-1.523, -8.063, 9.695], [4.641, -8.044, 9.696], [1.553, -6.275, 10.148], [4.647, -11.644, 10.168], [3.119, -3.578, 10.158], [3.103, -8.979, 10.17], [0.016, -8.988, 10.313], [4.674, -6.248, 10.315], [-0.03, -3.585, 10.315], [3.13, -10.756, 12.73], [1.574, -6.291, 12.735], [0.291, -9.345, 13.069], [-0.443, -3.643, 13.078], [4.868, -5.855, 13.077], [3.115, -7.907, 14.559], [2.213, -4.135, 14.552], [-0.604, -6.802, 14.562], [0.027, -1.797, 15.5], [3.126, -10.762, 15.585], [3.855, -5.831, 16.489], [0.829, -8.475, 16.495], [0.049, -4.529, 16.491], [2.647, -3.262, 17.562], [4.639, -12.242, 17.564], [3.656, -8.717, 17.567], [0.026, -1.789, 18.509], [1.576, -6.279, 18.432], [-0.688, -4.87, 19.502], [3.928, -5.028, 19.505], [1.481, -8.94, 19.504]]}, "structure_relaxed_in_r2scan": {"lattice_angstrom": [[-1.553, -8.069, 0.0], [6.212, -5.38, 0.0], [-3.108, -0.088, 35.919]], "species": ["Hf", "Hf", "Hf", "Hf", "Sn", "Sn", "Sn", "Sn", "Hf", "Hf", "Hf", "Hf", "N", "N", "N", "N", "N", "N", "N", "Al", "Al", "Al", "Al", "Al", "Al", "Al", "N", "N", "N", "N", "N", "N", "N", "Al", "Al", "Al", "Al", "Al", "Al", "Al", "N", "N", "N", "N", "N", "N", "N", "Al", "Al", "Al", "Al", "Al", "Al", "Al", "N", "N", "N", "N", "N", "N", "N", "Al", "Al", "Al", "Al", "Al", "Al", "Al", "N", "N", "N", "N", "N", "N", "N", "Al", "Al", "Al", "Al", "Al", "Al", "Al", "N", "N", "N", "N", "N", "N", "N", "Al", "Al", "Al", "Al", "Al", "Al", "Al", "N", "N", "N", "N", "N", "N", "N", "Al", "Al", "Al", "Al", "Al", "Al", "Al", "N", "N", "N", "N", "N", "N", "N", "Al", "Al", "Al", "Al", "Al", "Al", "Al", "N", "N", "N", "N", "N", "N", "N", "Al", "Al", "Al", "Al", "Al", "Al", "Al", "Sn", "Sn", "Sn", "Sn", "Sn", "Hf", "Hf", "Hf", "Hf", "Sn", "Sn", "Sn", "Sn", "Hf", "Hf", "Hf", "Sn", "Hf", "Sn", "Sn", "Sn"], "cartesian_positions_angstrom": [[2.089, -7.805, -15.151], [1.056, -2.335, -15.183], [3.101, -11.383, -15.154], [0.023, -5.358, -14.702], [4.644, -6.304, -14.326], [4.131, -9.422, -13.224], [-0.184, -7.833, -13.245], [2.201, -4.265, -13.231], [4.872, -4.415, -12.031], [2.932, -6.997, -12.044], [1.542, -9.856, -12.063], [-0.074, -2.001, -12.025], [3.035, -10.827, -10.332], [1.53, -2.595, -10.336], [1.648, -8.096, -10.346], [6.132, -5.37, -10.263], [3.134, -5.453, -10.276], [4.71, -8.006, -10.264], [-0.0, -5.38, -10.047], [3.192, -9.008, -9.695], [3.025, -3.637, -9.693], [-0.006, -8.869, -9.694], [0.016, -3.618, -9.632], [4.679, -11.629, -9.632], [1.518, -6.272, -9.634], [4.657, -6.275, -9.552], [3.076, -3.594, -7.789], [0.01, -8.937, -7.79], [3.126, -8.987, -7.791], [4.626, -11.666, -7.735], [0.008, -3.552, -7.735], [1.579, -6.3, -7.737], [4.658, -6.276, -7.689], [0.0, -5.379, -7.22], [1.552, -2.665, -7.174], [1.575, -8.08, -7.174], [3.086, -10.772, -7.176], [-1.547, -8.064, -7.149], [4.66, -8.077, -7.149], [3.098, -5.377, -7.147], [3.097, -10.762, -5.274], [1.56, -8.076, -5.273], [0.001, -5.38, -5.292], [4.653, -8.075, -5.257], [3.104, -5.372, -5.256], [1.556, -2.68, -5.273], [0.007, -0.002, -5.257], [3.102, -3.582, -4.675], [0.006, -8.964, -4.675], [4.662, -11.651, -4.69], [3.105, -8.972, -4.675], [1.548, -6.276, -4.688], [0.002, -3.591, -4.689], [4.659, -6.276, -4.68], [3.106, -3.586, -2.781], [0.0, -8.966, -2.781], [4.659, -11.656, -2.781], [3.106, -8.966, -2.781], [1.553, -6.276, -2.781], [0.0, -3.586, -2.781], [4.659, -6.276, -2.781], [3.106, -10.759, -2.193], [1.553, -8.069, -2.193], [0.0, -5.38, -2.193], [4.659, -8.069, -2.193], [3.106, -5.38, -2.193], [1.553, -2.69, -2.193], [0.0, 0.0, -2.193], [3.106, -10.759, -0.294], [1.553, -8.069, -0.294], [0.0, -5.38, -0.294], [4.659, -8.069, -0.294], [3.106, -5.38, -0.294], [1.553, -2.69, -0.294], [0.0, 0.0, -0.294], [3.106, -3.586, 0.294], [0.0, -8.966, 0.294], [4.659, -11.656, 0.294], [3.106, -8.966, 0.294], [1.553, -6.276, 0.294], [0.0, -3.586, 0.294], [4.659, -6.276, 0.294], [3.106, -3.586, 2.193], [0.0, -8.966, 2.193], [4.659, -11.656, 2.193], [3.106, -8.966, 2.193], [1.553, -6.276, 2.193], [0.0, -3.586, 2.193], [4.659, -6.276, 2.193], [3.106, -10.759, 2.781], [1.553, -8.069, 2.781], [0.0, -5.38, 2.781], [4.659, -8.069, 2.781], [3.106, -5.38, 2.781], [1.553, -2.69, 2.781], [0.0, 0.0, 2.781], [3.104, -10.758, 4.684], [1.549, -8.067, 4.686], [0.001, -5.377, 4.686], [4.66, -8.064, 4.679], [3.106, -5.381, 4.684], [1.55, -2.689, 4.679], [-0.001, -0.002, 4.678], [3.099, -3.587, 5.265], [-0.005, -8.968, 5.272], [4.661, -11.661, 5.262], [3.109, -8.958, 5.262], [1.554, -6.274, 5.278], [-0.004, -3.581, 5.273], [4.661, -6.274, 5.276], [3.112, -8.953, 7.159], [3.092, -3.586, 7.165], [4.661, -11.666, 7.158], [-0.006, -8.974, 7.174], [4.667, -6.269, 7.182], [-0.011, -3.577, 7.176], [1.553, -6.271, 7.19], [3.105, -10.757, 7.697], [1.547, -8.081, 7.746], [-0.016, -5.369, 7.751], [3.119, -5.373, 7.768], [1.543, -2.694, 7.777], [4.655, -8.055, 7.78], [-1.545, -8.069, 7.787], [3.102, -10.751, 9.579], [1.55, -8.099, 9.642], [-0.033, -5.365, 9.646], [3.127, -5.365, 9.68], [1.547, -2.716, 9.692], [-1.532, -8.055, 9.706], [4.636, -8.048, 9.701], [1.54, -6.281, 10.176], [4.638, -11.634, 10.247], [3.126, -3.575, 10.235], [3.094, -8.98, 10.208], [0.011, -8.989, 10.339], [4.678, -6.254, 10.363], [-0.026, -3.589, 10.325], [3.105, -10.898, 12.716], [1.407, -6.384, 12.73], [0.284, -9.309, 13.055], [-0.317, -3.68, 13.049], [4.892, -5.976, 13.119], [3.032, -7.921, 14.585], [2.16, -4.34, 14.667], [-0.562, -6.858, 14.742], [0.054, -1.888, 15.594], [3.097, -10.842, 15.624], [3.799, -5.923, 16.572], [0.859, -8.52, 16.597], [0.064, -4.649, 16.617], [2.646, -3.314, 17.619], [4.595, -12.326, 17.673], [3.688, -8.786, 17.608], [0.039, -1.889, 18.61], [1.571, -6.342, 18.632], [-0.732, -4.945, 19.618], [3.934, -5.064, 19.6], [1.512, -9.048, 19.61]]}}, {"contact_face": "(201)", "contact_strains_percent": [-1.5, -4.7], "area_angstrom2": 66.8, "formula": "Al72Hf20N72Sn20", "electron_barrier_eV": 2.16, "hole_barrier_eV": 3.45, "interface_energy_J_per_m2": 1.84, "rough_electron_barrier_at_the_opposite_face_eV": 2.67, "k_mesh": [6, 2, 1], "largest_force_eV_per_angstrom": 0.074, "relaxation_settled": true, "thickest_mixed_layer_angstrom": 0.0, "contact_atoms": 40, "contact_atoms_over_3.6_angstrom_from_the_semiconductors": 24, "structure_from_the_learned_potential": {"lattice_angstrom": [[0.0, 5.38, 0.0], [-12.424, 0.0, 0.0], [-2.444, -2.594, 35.493]], "species": ["Sn", "Sn", "Sn", "Hf", "Hf", "Hf", "Hf", "Sn", "Sn", "Hf", "Sn", "Hf", "Sn", "N", "N", "N", "N", "N", "N", "N", "N", "Al", "Al", "Al", "Al", "Al", "Al", "Al", "Al", "N", "N", "N", "N", "N", "N", "N", "N", "Al", "Al", "Al", "Al", "Al", "Al", "Al", "Al", "N", "N", "N", "N", "N", "N", "N", "N", "Al", "Al", "Al", "Al", "Al", "Al", "Al", "Al", "N", "N", "N", "N", "N", "N", "N", "N", "Al", "Al", "Al", "Al", "Al", "Al", "Al", "Al", "N", "N", "N", "N", "N", "N", "N", "N", "Al", "Al", "Al", "Al", "Al", "Al", "Al", "Al", "N", "N", "N", "N", "N", "N", "N", "N", "Al", "Al", "Al", "Al", "Al", "Al", "Al", "Al", "N", "N", "N", "N", "N", "N", "N", "N", "Al", "Al", "Al", "Al", "Al", "Al", "Al", "Al", "N", "N", "N", "N", "N", "N", "N", "N", "Al", "Al", "Al", "Al", "Al", "Al", "Al", "Al", "N", "N", "N", "N", "N", "N", "N", "N", "Al", "Al", "Al", "Al", "Al", "Al", "Al", "Al", "Sn", "Sn", "Hf", "Sn", "Hf", "Hf", "Sn", "Hf", "Hf", "Hf", "Sn", "Sn", "Hf", "Sn", "Hf", "Sn", "Sn", "Hf", "Hf", "Sn", "Sn", "Hf", "Hf", "Sn", "Sn", "Hf", "Hf"], "cartesian_positions_angstrom": [[-1.396, 0.604, -15.107], [-12.087, 3.532, -15.087], [-8.974, 3.379, -15.026], [-5.851, 3.545, -14.936], [-2.783, 3.279, -14.843], [-3.13, 5.422, -12.508], [-0.054, -0.097, -12.461], [-9.436, -0.032, -12.488], [-6.194, 0.06, -12.464], [-10.782, 2.66, -12.449], [-4.609, 2.6, -12.432], [-7.72, 2.692, -12.438], [-1.318, 2.585, -12.346], [-3.121, 5.372, -10.367], [-0.01, -0.015, -10.33], [-10.853, 2.678, -10.324], [-7.741, 2.691, -10.329], [-4.662, 2.702, -10.21], [-6.224, 5.376, -10.226], [-9.312, 0.002, -10.19], [-1.561, 2.677, -10.161], [-10.871, 4.479, -9.677], [-1.571, 4.484, -9.672], [-4.66, 4.49, -9.657], [-12.409, 1.777, -9.662], [-3.115, 1.777, -9.647], [-9.3, 1.79, -9.665], [-7.77, 4.482, -9.646], [-6.211, 1.793, -9.642], [-10.882, 4.475, -7.792], [-1.56, 4.494, -7.79], [-4.652, 4.489, -7.777], [-12.409, 1.783, -7.784], [-3.113, 1.78, -7.771], [-9.312, 1.805, -7.785], [-6.218, 1.794, -7.77], [-7.76, 4.473, -7.769], [-1.55, 2.687, -7.186], [-9.322, -0.0, -7.183], [-0.002, -0.004, -7.166], [-4.659, 2.691, -7.165], [-10.868, 2.689, -7.165], [-3.106, 5.378, -7.151], [-6.211, 5.378, -7.162], [-7.765, 2.69, -7.151], [-9.32, -0.0, -5.289], [-10.871, 2.689, -5.28], [-6.212, 5.378, -5.276], [-7.765, 2.687, -5.271], [-3.105, 5.377, -5.271], [-4.659, 2.69, -5.279], [-0.001, -0.002, -5.28], [-1.551, 2.689, -5.291], [-10.87, 4.483, -4.675], [-0.001, 1.792, -4.676], [-7.768, 4.483, -4.675], [-9.32, 1.79, -4.673], [-4.66, 4.482, -4.67], [-6.21, 1.792, -4.672], [-1.552, 4.48, -4.673], [-3.104, 1.794, -4.675], [-10.871, 4.483, -2.781], [0.0, 1.793, -2.781], [-7.765, 4.483, -2.781], [-9.318, 1.793, -2.781], [-4.659, 4.483, -2.781], [-6.212, 1.793, -2.781], [-1.553, 4.483, -2.781], [-3.106, 1.793, -2.781], [-9.318, 0.0, -2.193], [-10.871, 2.69, -2.193], [-6.212, 5.38, -2.193], [-7.765, 2.69, -2.193], [-3.106, 5.38, -2.193], [-4.659, 2.69, -2.193], [0.0, 0.0, -2.193], [-1.553, 2.69, -2.193], [-9.318, 0.0, -0.294], [-10.871, 2.69, -0.294], [-6.212, 5.38, -0.294], [-7.765, 2.69, -0.294], [-3.106, 5.38, -0.294], [-4.659, 2.69, -0.294], [0.0, 0.0, -0.294], [-1.553, 2.69, -0.294], [-10.871, 4.483, 0.294], [0.0, 1.793, 0.294], [-7.765, 4.483, 0.294], [-9.318, 1.793, 0.294], [-4.659, 4.483, 0.294], [-6.212, 1.793, 0.294], [-1.553, 4.483, 0.294], [-3.106, 1.793, 0.294], [-10.871, 4.483, 2.193], [0.0, 1.793, 2.193], [-7.765, 4.483, 2.193], [-9.318, 1.793, 2.193], [-4.659, 4.483, 2.193], [-6.212, 1.793, 2.193], [-1.553, 4.483, 2.193], [-3.106, 1.793, 2.193], [-9.318, 0.0, 2.781], [-10.871, 2.69, 2.781], [-6.212, 5.38, 2.781], [-7.765, 2.69, 2.781], [-3.106, 5.38, 2.781], [-4.659, 2.69, 2.781], [0.0, 0.0, 2.781], [-1.553, 2.69, 2.781], [-9.313, 0.003, 4.703], [-10.863, 2.689, 4.688], [-6.216, 5.38, 4.698], [-7.767, 2.692, 4.701], [-3.112, 5.378, 4.684], [-4.667, 2.692, 4.7], [0.005, -0.003, 4.692], [-1.552, 2.686, 4.691], [-10.864, 4.477, 5.258], [0.01, 1.795, 5.244], [-7.763, 4.483, 5.273], [-9.317, 1.796, 5.272], [-4.663, 4.489, 5.261], [-6.22, 1.792, 5.268], [-1.558, 4.486, 5.239], [-3.111, 1.789, 5.246], [-1.563, 4.489, 7.148], [-3.11, 1.784, 7.159], [-12.407, 1.798, 7.158], [-4.659, 4.496, 7.19], [-6.226, 1.792, 7.2], [-7.758, 4.484, 7.206], [-10.863, 4.471, 7.18], [-9.319, 1.801, 7.206], [-1.55, 2.69, 7.671], [-4.658, 2.693, 7.708], [-0.003, 5.378, 7.684], [-3.099, 5.382, 7.73], [-6.209, 0.002, 7.762], [-7.771, 2.695, 7.767], [-9.32, 0.002, 7.746], [-10.874, 2.689, 7.755], [-1.549, 2.681, 9.568], [-0.019, 5.373, 9.583], [-4.651, 2.695, 9.614], [-6.2, 5.383, 9.735], [-3.081, 5.386, 9.71], [-9.333, 0.002, 9.661], [-7.775, 2.697, 9.736], [-10.895, 2.682, 9.751], [-3.089, 1.823, 10.199], [-0.051, 1.758, 10.209], [-6.197, 1.812, 10.248], [-1.525, 4.45, 10.212], [-10.904, 4.514, 10.238], [-4.631, 4.47, 10.265], [-7.782, 4.504, 10.296], [-9.327, 1.776, 10.308], [-4.754, 2.714, 12.629], [-1.555, 2.854, 12.644], [-10.87, 2.753, 12.693], [-12.201, 0.07, 12.698], [-7.765, 2.734, 12.739], [-3.019, 0.108, 12.722], [-9.067, 0.087, 12.813], [-6.089, 5.377, 12.713], [-3.305, 3.468, 15.15], [-0.218, 3.613, 15.218], [-9.575, 3.499, 15.209], [-6.434, 3.658, 15.262], [-10.918, 0.785, 15.376], [-4.708, 0.785, 15.253], [-7.815, 0.986, 15.421], [-1.566, 0.903, 15.283], [-2.082, 4.344, 17.695], [-8.203, 4.316, 17.744], [-5.1, 4.376, 17.835], [-11.31, 4.271, 17.824], [-9.609, 1.571, 17.926], [-3.427, 1.698, 17.809], [-0.332, 1.64, 17.905], [-6.418, 1.619, 18.058], [-6.974, 3.604, 20.317], [-0.711, 3.614, 20.279], [-10.042, 3.421, 20.374]]}, "structure_relaxed_in_r2scan": {"lattice_angstrom": [[0.0, 5.38, 0.0], [-12.424, 0.0, 0.0], [-2.481, -2.544, 35.577]], "species": ["Sn", "Sn", "Sn", "Hf", "Hf", "Hf", "Hf", "Sn", "Sn", "Hf", "Sn", "Hf", "Sn", "N", "N", "N", "N", "N", "N", "N", "N", "Al", "Al", "Al", "Al", "Al", "Al", "Al", "Al", "N", "N", "N", "N", "N", "N", "N", "N", "Al", "Al", "Al", "Al", "Al", "Al", "Al", "Al", "N", "N", "N", "N", "N", "N", "N", "N", "Al", "Al", "Al", "Al", "Al", "Al", "Al", "Al", "N", "N", "N", "N", "N", "N", "N", "N", "Al", "Al", "Al", "Al", "Al", "Al", "Al", "Al", "N", "N", "N", "N", "N", "N", "N", "N", "Al", "Al", "Al", "Al", "Al", "Al", "Al", "Al", "N", "N", "N", "N", "N", "N", "N", "N", "Al", "Al", "Al", "Al", "Al", "Al", "Al", "Al", "N", "N", "N", "N", "N", "N", "N", "N", "Al", "Al", "Al", "Al", "Al", "Al", "Al", "Al", "N", "N", "N", "N", "N", "N", "N", "N", "Al", "Al", "Al", "Al", "Al", "Al", "Al", "Al", "N", "N", "N", "N", "N", "N", "N", "N", "Al", "Al", "Al", "Al", "Al", "Al", "Al", "Al", "Sn", "Sn", "Hf", "Sn", "Hf", "Hf", "Sn", "Hf", "Hf", "Hf", "Sn", "Sn", "Hf", "Sn", "Hf", "Sn", "Sn", "Hf", "Hf", "Sn", "Sn", "Hf", "Hf", "Sn", "Sn", "Hf", "Hf"], "cartesian_positions_angstrom": [[-1.381, 0.543, -15.08], [-12.048, 3.505, -15.021], [-8.95, 3.38, -15.004], [-5.827, 3.587, -14.938], [-2.777, 3.226, -14.861], [-3.086, 5.405, -12.515], [-0.057, -0.128, -12.408], [-9.36, -0.005, -12.45], [-6.209, 0.054, -12.472], [-10.769, 2.744, -12.376], [-4.614, 2.579, -12.434], [-7.754, 2.662, -12.442], [-1.348, 2.568, -12.314], [-3.112, 5.367, -10.352], [-0.003, -0.017, -10.296], [-10.861, 2.688, -10.28], [-7.746, 2.692, -10.31], [-4.655, 2.701, -10.186], [-6.22, 5.373, -10.184], [-9.32, 0.012, -10.097], [-1.565, 2.676, -10.104], [-10.868, 4.486, -9.654], [-1.574, 4.482, -9.671], [-4.659, 4.488, -9.669], [-12.414, 1.779, -9.659], [-3.12, 1.772, -9.655], [-9.295, 1.799, -9.66], [-7.766, 4.482, -9.651], [-6.211, 1.792, -9.661], [-10.89, 4.475, -7.753], [-1.56, 4.497, -7.766], [-4.648, 4.489, -7.76], [-12.408, 1.782, -7.76], [-3.116, 1.776, -7.752], [-9.312, 1.816, -7.753], [-6.22, 1.798, -7.757], [-7.758, 4.472, -7.744], [-1.553, 2.687, -7.199], [-9.319, 0.003, -7.198], [-0.005, -0.003, -7.161], [-4.662, 2.691, -7.178], [-10.868, 2.69, -7.16], [-3.108, 5.377, -7.152], [-6.209, 5.38, -7.177], [-7.763, 2.693, -7.152], [-9.32, 0.001, -5.281], [-10.872, 2.69, -5.263], [-6.21, 5.381, -5.271], [-7.764, 2.689, -5.257], [-3.106, 5.378, -5.259], [-4.659, 2.691, -5.272], [-0.003, -0.001, -5.264], [-1.553, 2.69, -5.285], [-10.869, 4.485, -4.684], [-0.003, 1.794, -4.683], [-7.766, 4.486, -4.686], [-9.318, 1.79, -4.682], [-4.661, 4.482, -4.681], [-6.21, 1.793, -4.681], [-1.553, 4.479, -4.681], [-3.105, 1.795, -4.686], [-10.871, 4.483, -2.781], [0.0, 1.793, -2.781], [-7.765, 4.483, -2.781], [-9.318, 1.793, -2.781], [-4.659, 4.483, -2.781], [-6.212, 1.793, -2.781], [-1.553, 4.483, -2.781], [-3.106, 1.793, -2.781], [-9.318, 0.0, -2.193], [-10.871, 2.69, -2.193], [-6.212, 5.38, -2.193], [-7.765, 2.69, -2.193], [-3.106, 5.38, -2.193], [-4.659, 2.69, -2.193], [0.0, 0.0, -2.193], [-1.553, 2.69, -2.193], [-9.318, 0.0, -0.294], [-10.871, 2.69, -0.294], [-6.212, 5.38, -0.294], [-7.765, 2.69, -0.294], [-3.106, 5.38, -0.294], [-4.659, 2.69, -0.294], [0.0, 0.0, -0.294], [-1.553, 2.69, -0.294], [-10.871, 4.483, 0.294], [0.0, 1.793, 0.294], [-7.765, 4.483, 0.294], [-9.318, 1.793, 0.294], [-4.659, 4.483, 0.294], [-6.212, 1.793, 0.294], [-1.553, 4.483, 0.294], [-3.106, 1.793, 0.294], [-10.871, 4.483, 2.193], [0.0, 1.793, 2.193], [-7.765, 4.483, 2.193], [-9.318, 1.793, 2.193], [-4.659, 4.483, 2.193], [-6.212, 1.793, 2.193], [-1.553, 4.483, 2.193], [-3.106, 1.793, 2.193], [-9.318, 0.0, 2.781], [-10.871, 2.69, 2.781], [-6.212, 5.38, 2.781], [-7.765, 2.69, 2.781], [-3.106, 5.38, 2.781], [-4.659, 2.69, 2.781], [0.0, 0.0, 2.781], [-1.553, 2.69, 2.781], [-9.314, 0.005, 4.689], [-10.862, 2.692, 4.68], [-6.212, 5.384, 4.688], [-7.763, 2.695, 4.689], [-3.108, 5.38, 4.676], [-4.664, 2.693, 4.685], [0.005, 0.001, 4.679], [-1.552, 2.688, 4.679], [-10.865, 4.483, 5.27], [0.009, 1.797, 5.257], [-7.763, 4.487, 5.282], [-9.313, 1.798, 5.28], [-4.66, 4.487, 5.271], [-6.215, 1.797, 5.281], [-1.553, 4.486, 5.254], [-3.11, 1.794, 5.26], [-1.555, 4.488, 7.146], [-3.11, 1.792, 7.157], [-12.408, 1.799, 7.152], [-4.658, 4.491, 7.177], [-6.216, 1.8, 7.194], [-7.759, 4.488, 7.193], [-10.864, 4.483, 7.174], [-9.313, 1.802, 7.192], [-1.547, 2.689, 7.713], [-4.653, 2.697, 7.762], [-0.003, 5.384, 7.731], [-3.098, 5.383, 7.749], [-6.206, 0.005, 7.778], [-7.765, 2.7, 7.79], [-9.317, 0.006, 7.777], [-10.869, 2.695, 7.772], [-1.547, 2.676, 9.589], [-0.018, 5.383, 9.615], [-4.648, 2.698, 9.662], [-6.197, 5.384, 9.697], [-3.085, 5.379, 9.668], [-9.328, 0.006, 9.675], [-7.766, 2.707, 9.72], [-10.872, 2.692, 9.706], [-3.084, 1.797, 10.25], [-0.02, 1.785, 10.267], [-6.206, 1.798, 10.295], [-1.54, 4.45, 10.253], [-10.901, 4.507, 10.277], [-4.632, 4.494, 10.306], [-7.761, 4.51, 10.329], [-9.316, 1.79, 10.324], [-4.79, 2.694, 12.76], [-1.595, 2.851, 12.692], [-10.876, 2.777, 12.769], [-12.232, 0.099, 12.763], [-7.774, 2.722, 12.783], [-3.045, 0.086, 12.815], [-9.088, 0.066, 12.883], [-6.107, 5.375, 12.792], [-3.328, 3.415, 15.244], [-0.245, 3.54, 15.249], [-9.584, 3.401, 15.306], [-6.474, 3.594, 15.322], [-10.94, 0.666, 15.419], [-4.741, 0.723, 15.37], [-7.848, 0.921, 15.458], [-1.593, 0.83, 15.384], [-2.095, 4.224, 17.798], [-8.211, 4.19, 17.85], [-5.108, 4.244, 17.905], [-11.401, 4.194, 17.847], [-9.652, 1.442, 17.985], [-3.472, 1.574, 17.957], [-0.387, 1.569, 18.013], [-6.469, 1.492, 18.116], [-6.976, 3.644, 20.43], [-0.702, 3.662, 20.4], [-10.061, 3.453, 20.34]]}}], "run_times": ["structure search with the learned potential PET-MAD, 4 runs (159 to 187 atoms): 733 to 1,091 s each on 16 vCPUs (AMD EPYC).", "r²SCAN relaxation in our DFT code, 3 runs (159 to 184 atoms): 263 to 642 s each on 16 vCPUs (AMD EPYC).", "r²SCAN single point in our DFT code (159 atoms): 703 s on 16 vCPUs (AMD EPYC).", "r²SCAN single point in our DFT code, 2 runs (159 to 184 atoms): 185 to 219 s each on 16 vCPUs (AMD EPYC)."]}